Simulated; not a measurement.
{"formula": "Bi25FeO39", "space_group": "P1", "property": "magnetic ground state among collinear orders", "method": {"name": "r²SCAN+U (U = 2.5 eV on Fe)", "program": "dft", "known_error": "On oxides and halides with a U in our tests, it told rightly whether a magnet has a net moment or is an antiferromagnet in 158 of 184, missed measured ordered moments by 0.3 μB on average, and gave an order to 10 of 11 that really have none. Its competing phases and elements may have used any of our builds. Put on one zero, their energies agreed within 0.13 meV per atom in nine of ten, but about one magnetic run in fifty ended in another state."}, "notes": ["The moments are spins alone, and a site's is that within a sphere whose radius is about 0.4 of its atom's shortest bond.", "A label such as O23 counts that element's sites, in the structure's order.", "The values with spin–orbit coupling rest on a further run, with no atom moved and the spins started along c. All the others leave it out.", "In our tests on oxides, the gap in r²SCAN with a U missed measured ones by 0.5 eV on average, and was about as often too wide as too narrow.", "With spin–orbit coupling a gap in r²SCAN+U is usually too narrow, so it needn't be nearer the real one than the gap without."], "caution": "Some of these results are doubtful; see the notes after them.", "structure": {"cell": {"a": 8.887, "b": 8.921, "c": 14.414, "alpha": 90.49, "beta": 90.36, "gamma": 109.79}, "sites": [["Bi", "1a", 0, 0, 0], ["Bi", "1a", -0.01, 0.3261, 0.5183], ["Bi", "1a", 0.0308, 0.6729, 0.6738], ["Bi", "1a", 0.0937, 0.623, 0.9246], ["Bi", "1a", 0.1634, 0.8282, 0.1888], ["Bi", "1a", 0.2047, 0.1939, 0.3291], ["Bi", "1a", 0.2453, 0.0738, 0.5764], ["Bi", "1a", 0.2569, 0.7327, 0.4355], ["Bi", "1a", 0.2846, 0.4204, 0.7581], ["Bi", "1a", 0.3454, 0.046, 0.8391], ["Bi", "1a", 0.3504, 0.3796, 0.0089], ["Bi", "1a", 0.4433, 0.5926, 0.2379], ["Bi", "1a", 0.49, 0.828, 0.6708], ["Bi", "1a", 0.4946, 0.4812, 0.5019], ["Bi", "1a", 0.5026, 0.8368, 0.0179], ["Bi", "1a", 0.541, 0.185, 0.1676], ["Bi", "1a", 0.5926, 0.12, 0.4165], ["Bi", "1a", 0.6538, 0.3269, 0.6891], ["Bi", "1a", 0.7099, 0.6761, 0.851], ["Bi", "1a", 0.7538, 0.2558, 0.9381], ["Bi", "1a", 0.798, 0.929, 0.2475], ["Bi", "1a", 0.8203, 0.866, 0.51], ["Bi", "1a", 0.843, 0.5467, 0.3376], ["Bi", "1a", 0.9153, 0.0823, 0.7454], ["Bi", "1a", 0.9971, 0.359, 0.1577], ["Fe", "1a", 0.7666, 0.6034, 0.0903], ["O", "1a", 0.0087, 0.1048, 0.2117], ["O", "1a", 0.0164, 0.6071, 0.4571], ["O", "1a", 0.0899, 0.316, 0.033], ["O", "1a", 0.1557, 1.0016, 0.7071], ["O", "1a", 0.1839, 0.6657, 0.7817], ["O", "1a", 0.1971, 0.1483, 0.9043], ["O", "1a", 0.2109, 0.6628, 0.2732], ["O", "1a", 0.2584, 0.7218, 0.5933], ["O", "1a", 0.2652, 0.8315, 0.9737], ["O", "1a", 0.2743, 0.3145, 0.593], ["O", "1a", 0.293, 0.3559, 0.2216], ["O", "1a", 0.3096, 0.0343, 0.2795], ["O", "1a", 0.3198, 0.5276, 0.4203], ["O", "1a", 0.3323, 0.5265, 0.9018], ["O", "1a", 0.3862, 0.6044, 0.0928], ["O", "1a", 0.4486, 0.2848, 0.4048], ["O", "1a", 0.4567, 0.2937, 0.7885], ["O", "1a", 0.4763, 0.9263, 0.1482], ["O", "1a", 0.4805, 0.0977, 0.6043], ["O", "1a", 0.4895, 0.5904, 0.7091], ["O", "1a", 0.5197, 0.1104, 0.9624], ["O", "1a", 0.5748, 0.8015, 0.5374], ["O", "1a", 0.651, 0.5063, 0.1972], ["O", "1a", 0.663, 0.502, 0.9809], ["O", "1a", 0.69, 0.6428, 0.4049], ["O", "1a", 0.6877, 0.1816, 0.2803], ["O", "1a", 0.702, 0.1604, 0.7724], ["O", "1a", 0.7574, 0.3284, 0.4715], ["O", "1a", 0.7688, 0.2242, 0.0928], ["O", "1a", 0.7829, 0.8214, 0.0948], ["O", "1a", 0.7698, 0.8494, 0.7226], ["O", "1a", 0.8127, 0.529, 0.7836], ["O", "1a", 0.825, 0.0414, 0.9188], ["O", "1a", 0.8197, 0.0204, 0.4035], ["O", "1a", 0.8832, 0.098, 0.5926], ["O", "1a", 0.9568, 0.7928, 0.9043], ["O", "1a", 0.9577, 0.7945, 0.2856], ["O", "1a", 0.9657, 0.419, 0.6476], ["O", "1a", 0.9758, 0.5903, 0.099]], "relaxed_in": "r²SCAN+U (U = 2.5 eV on Fe)", "starting_structure": "a calculated one from the Materials Project"}, "values": {"magnetic_order": "ferromagnetic", "kind_of_order_is_decided_in_this_method": false, "net_moment_μB_per_formula_unit": 5.0, "magnetisation_T": 0.054, "site_moments_μB": {"Fe": 3.76, "O23": 0.15, "O24": 0.16, "O30": 0.15, "O39": 0.14}, "with_spin_orbit": {"sizes_of_spin_moments_μB": {"Fe": 3.75, "O": {"from": 0.0, "to": 0.16}}, "net_spin_moment_μB_per_formula_unit": 4.99}, "without_it_on_the_same_k_points": {"sizes_of_spin_moments_μB": {"Fe": 3.76, "O": {"from": 0.0, "to": 0.16}}, "net_spin_moment_μB_per_formula_unit": 5.0}}, "ground_state": {"method": "r²SCAN+U", "program": "dft", "energy_above_hull_meV_per_atom": 5}, "notes_on_the_results": {"notes": ["The magnetic order is undecided, since the lowest states are too close to rank with confidence. One of them has opposed spins and no net moment, and the values are for another. The spins lie 8.9 Å or more apart and hardly couple, so they would be paramagnetic at all but the lowest temperatures.", "This is the lowest state found from nine collinear starts. With the full k-points, and relaxed only where that promised a gain, the best other state, in which the share of Fe–Fe pairs that are opposed is all at 8.89 Å, none at 8.92 Å and all at 14.41 Å, lies within 0.1 meV per Fe of it.", "The ground state's band edges weren't searched for again with spin–orbit coupling, so its gap with that may be too wide."]}}